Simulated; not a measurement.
{"formula": "Si3N4", "space_group": "P31c", "property": "lattice thermal conductivity", "of": {"temperature_K": 600}, "method": {"name": "the phonons' Boltzmann equation with three-phonon, four-phonon and isotope scattering, and wave-like tunnelling between branches, on forces from r²SCAN", "program": "The DFT code, phono3py 4.13 and FourPhonon 1.3, with our own scripts for the force constants", "known_error": "In our test of r²SCAN near 300 K on 44 crystals that are bonded in three dimensions, it lay typically 13% above single crystals' measured values and 50% above polycrystals', and one in ten was off by a factor of 2."}, "notes": ["The conductivity is a mean over directions, for the perfect lattice as it is at 0 K, whether or not that survives to this temperature.", "The force constants were fitted to the forces in 50 randomly displaced supercells, with Born charges found by perturbation theory with r²SCAN.", "The strongest bonds set the cubic forces' share, which says little of a loosely held atom.", "The carriers' medians are weighted by the heat that each mode carries, and that of the free path needn't be the product of the other two. These medians follow whichever modes still carry the heat, so more scattering can raise them.", "Branches are counted from the lowest at each wavevector.", "The phonons' mesh has 225 wavevectors, and a listed mode's share of the heat is that of all its equivalent wavevectors together. The modes nearest Γ also stand for the longer waves that the mesh misses, so their shares, and those of the lowest frequencies, depend on the mesh.", "Tunnelling between branches is in the conductivity, and is left out of the shares of the heat and of the medians. Tunnelling isn't calculated again for any figure in grains, with one isotope or without four-phonon scattering.", "The grains' walls are taken to scatter every phonon.", "Wavevectors q are in the reciprocal axes of the conventional cell.", "The remaining notes are on the crystal's structure and ground state.", "The gap in r²SCAN is typically 20 to 30% too narrow, by our tests."], "values": {"conductivity_W_per_m_K": 57, "conductivity_by_axis_W_per_m_K": {"a": 52, "b": 52, "c": 68}, "isotopically_pure_conductivity_W_per_m_K": 58, "conductivity_in_100_nm_grains_W_per_m_K": 22, "lattice_thermal_diffusivity_mm2_per_s": 18, "isochoric_heat_capacity_MJ_per_m3_K": 3.23, "heat_carriers": {"median_free_path_nm": 230, "median_speed_km_per_s": 6.3, "median_lifetime_ps": 32, "percent_of_heat_capacity_that_carries_half_the_heat": 0.62}, "frequency_below_which_heat_is_carried_cm-1": {"50%": 127, "90%": 297}, "percent_of_heat_by_frequency_cm-1": {"0 to 100": 30, "100 to 150": 38, "150 to 200": 14, "200 to 250": 6, "250 to 300": 3, "300 to 350": 3, "350 to 400": 2, "over 400": 5}, "percent_of_heat_by_branch": {"1": 29, "2": 29, "3": 22, "4": 2, "5": 2, "6": 3, "7 to 84": 13}, "modes_that_carry_the_most_heat": [{"branch": 3, "at": "q = (1/5, 0, 1/9)", "equivalent_wavevectors": 12, "frequency_cm-1": 134, "speed_km_per_s": 11, "lifetime_ps": 32, "percent_of_heat": 7.8}, {"branch": 3, "at": "q = (1/5, 0, 0)", "equivalent_wavevectors": 6, "frequency_cm-1": 113, "speed_km_per_s": 11, "lifetime_ps": 42, "percent_of_heat": 6.8}, {"branch": 1, "at": "q = (1/5, 0, 1/9)", "equivalent_wavevectors": 12, "frequency_cm-1": 78, "speed_km_per_s": 6.3, "lifetime_ps": 68, "percent_of_heat": 5.8}, {"branch": 2, "at": "q = (1/5, 0, 0)", "equivalent_wavevectors": 6, "frequency_cm-1": 68, "speed_km_per_s": 6.6, "lifetime_ps": 96, "percent_of_heat": 5.7}, {"branch": 2, "at": "q = (1/5, 0, 1/9)", "equivalent_wavevectors": 12, "frequency_cm-1": 83, "speed_km_per_s": 6.9, "lifetime_ps": 52, "percent_of_heat": 5.4}, {"branch": 1, "at": "q = (1/5, 0, 0)", "equivalent_wavevectors": 6, "frequency_cm-1": 62, "speed_km_per_s": 6.0, "lifetime_ps": 93, "percent_of_heat": 4.6}, {"branch": 3, "at": "q = (0, 0, 1/9)", "equivalent_wavevectors": 2, "frequency_cm-1": 79, "speed_km_per_s": 12, "lifetime_ps": 63, "percent_of_heat": 2.5}, {"branch": 1, "at": "q = (1/5, 0, 2/9)", "equivalent_wavevectors": 12, "frequency_cm-1": 105, "speed_km_per_s": 6.1, "lifetime_ps": 40, "percent_of_heat": 2.5}], "heat_capacity_weighted_anharmonic_linewidth_percent_of_frequency": 0.48, "cubic_forces_at_classical_thermal_displacements_percent_of_harmonic": 15, "four_phonon_percent_of_heat_carrying_phonons_scattering": 4, "tunnelling_percent_of_conductivity": 2}, "structure": {"cell": {"a": 7.752, "c": 5.619}, "sites": [["Si", "6c", 0.082, 0.5125, 0], ["Si", "6c", 0.0863, 0.8328, 0.2922], ["N", "2a", 0, 0, 0.2928], ["N", "2b", "1/3", "2/3", 0.9445], ["N", "6c", 0.0034, 0.6852, 0.0386], ["N", "6c", 0.0455, 0.3902, 0.2727]], "relaxed_in": "r²SCAN", "starting_structure": "a calculated one from the Materials Project"}, "ground_state": {"method": "r²SCAN", "program": "dft", "energy_above_hull_meV_per_atom": 0, "magnetic_order": "none"}, "notes_on_the_results": {"notes": ["The conductivity would be 4% higher without four-phonon scattering, and unchanged in the relaxation-time approximation.", "Our own correction for the longest sound waves, which phono3py's mesh samples poorly, gives 17% of the conductivity.", "A separate calculation of its harmonic spectrum, by frozen waves, found no imaginary mode at its own wavevectors."]}, "run_times": {"this_property": ["Drawing of randomly displaced supercells: 4 s on 4 vCPUs (Intel Xeon).", "r²SCAN single point, 52 runs: from 5 s (84 atoms, 4 k-points) to 57 s (140 atoms, 4 k-points) on 16 vCPUs, summing to 14 min.", "r²SCAN single point, 2 runs (84 atoms, 3 k-points): 17 to 19 s each on 4 vCPUs (AMD EPYC).", "r²SCAN DFPT permittivity and Born charges with their ground state (28 atoms, 36 k-points, 4×4×4 k-mesh for the field's response in a reduced basis): 3.3 min on 16 vCPUs (Intel Xeon).", "phono3py and FourPhonon, phonon Boltzmann transport with three-phonon scattering and randomly sampled four-phonon processes, after a fit of force constants to given forces (28 atoms, 225 three-phonon q-points): 6.8 min on 16 vCPUs (AMD EPYC).", "Together these used 6.4 vCPU-hours."]}}